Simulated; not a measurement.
{"title": "H₂O breaking the last Ge–Ge back bond of (*Ge)Ge(OH)₃, on Ge(111), with one H on each top Ge atom", "sort": "cleavage of the last back bond", "process": "chemical etching, by neutral molecules or atoms in a vacuum, with no ions, light or solvent", "equation": "(*Ge)Ge(OH)₃ + H₂O(g) → *GeH + Ge(OH)₄(g)", "notation": "A star marks an atom that is bound to the rest of the solid, a dot a dangling bond, and (g) one molecule or atom in the gas.", "surface": "Ge(111), with one H on each top Ge atom. In place of one H, a further Ge atom with OH, OH and OH was bound to the surface.", "molecules": ["H₂O, water"], "series": [{"series": "A molecule breaks one of a surface atom's bonds (the proton's relay: none; the surface: Ge(111), with one H on each top Ge atom; the site: 1; the bond: to *Ge (a back bond); the atom's end groups: (OH)₃; the atom's bonds to the solid: 1; the added atom: Ge)", "what_changes": "the etchant", "here": "H₂O"}, {"series": "A molecule breaks one of a surface atom's bonds (the etchant: H₂O; the proton's relay: none; the surface: Ge(111), with one H on each top Ge atom; the site: 1; the bond: to *Ge (a back bond); the atom's bonds to the solid: 1; the added atom: Ge)", "what_changes": "the atom's end groups", "here": "(OH)₃"}], "method": {"slab": "The slab was cut from the bulk crystal, with 3 bilayers and an H-capped back. The lowest bilayer and its H are held. For this record DFT relaxed all but the 27 held atoms of the slab's 78 (Ge₅₅H₂₀O₃), in a periodic cell of 12.00 by 12.00 Å at 120° (1.25 nm²) that is 27.5 Å high. The cell's sides and the held atoms' places were set beforehand, with our DFT code, another plane-wave PAW code.", "dft": "Plane-wave PAW DFT in VASP 6.6.1, with a cutoff of 500 eV, a 2×2 mesh of k-points shifted from Γ by 0.5 and 0.5 of a step, Gaussian smearing of 0.01 eV and a dipole correction. Each gas is one molecule in a box, at the same cutoff. The PAW datasets are VASP's Ge_GW, Ge_d, H_GW and O_GW_new, whose projectors are applied in real space on slabs. Of an element's two, the one with the d shell as valence is for its atoms in the bonds that the search named, those that leave, those bound to N, O or F before the step, and a gas's. Structures were converged on r²SCAN+rVV10's own forces, to 0.045 eV/Å unless a doubt says otherwise, by our optimiser, in which a learned potential only chooses the next point. Each energy is then a single point from a fresh start, with its total moment held at a whole number. Where a closed shell on a slab had orbitals that polarise easily, or a narrow gap, a start with opposed moments was tried too, and a triplet if that won, if the gap was narrow or, in r²SCAN+rVV10, if one atom had filled and empty levels close together. A molecule with a small gap was tried at other total moments. Other methods began from r²SCAN+rVV10's moments, and on a slab kept an open shell's total. The lowest state is given, and that search can miss a lower one. The values in HSE06-D3(BJ), rev-vdW-DF2 and RPBE are such single points on r²SCAN+rVV10's structures, and not those methods' own minima or saddles. RPBE has no dispersion term, so can put a state that dispersion binds, as it does a large adsorbed molecule, far too high. Short launches in RPBE start each run, seed its spins, and print the charges of r²SCAN+rVV10's orbitals, which they then hold still. Their energies and forces, of which VASP can warn, aren't used. HSE06's exact exchange is on VASP's coarser grid (PRECFOCK = Fast), which by an estimate puts about 1% of such cases off by 0.02 to 0.05 eV, or over 10% of a small value.", "search": "Paths were searched with the potential PET-MAD (PET-MAD-S 1.6, learned from r²SCAN without spin), with D3(BJ) added. From 1 choice of reacting atoms it relaxed 112 poses with the bonds half made, tried to climb from 22 of them to saddles, and drove the bonds from 10 other starts, and found 15 paths, repeats included. 7 of the lowest paths were then tried in DFT. The record gives one that runs downhill from the gas if there is one, and otherwise the lowest, preferring those without side reactions. Each saddle has a negative curvature in DFT, and was followed down on both sides. A lower path, or another reaction altogether, may exist. Any barrier between the gas and the path's start wasn't searched for in DFT. Beside those counts, a second search from 40 new starts, with another learned potential, offered DFT two further paths. The lowest product was also sought by a second search, from new starts.", "clusters": "A value “on a cluster” is the slab's in HSE06-D3(BJ), plus the named method's less HSE06-D3(BJ)'s on H14Ge5O4, which is cut from each structure around the reacting atoms, with H on its 9 cut bonds. A gas is its own cluster. Those runs are PySCF's, all-electron and scalar-relativistic (X2C), with density fitting and no counterpoise correction. The functionals are in x2c-TZVPPall with added diffuse functions, and the VV10 and rVV10 terms are evaluated on densities that were converged without them. Whatever the cluster leaves out, such as most of a molecule's binding by dispersion, stays the hybrid's. As a test of the cut, the change from r²SCAN+rVV10 to HSE06-D3(BJ) in the barrier differs by 0.01 eV between cluster and slab, or 1% of that value. In six steps of deposition, ωB97M-V's values on a cluster lay a mean 0.07 eV (6%) from its values on the whole slab in our DFT code, mostly binding more, and 0.19 eV (25%) for one adsorption.", "zero_point_terms": "They are harmonic, from the vibrations of 14 atoms at and around the reacting bonds, with all the others held. DFT's are from central differences of 0.03 Å, which soften the turning of an X–H, so that a free H₂'s or HF's reads up to about 200i cm⁻¹. "}, "known_errors": ["Where 17 saddles from the same search were set against experiments, mostly for small molecules on silicon and metals, r²SCAN+rVV10's energy from the gas was off by 0.38 eV on average (70% of their mean size), and too low in 16. Against seven measured activation energies of eliminations from silanes, halodisilanes and germanes in the gas, r²SCAN+rVV10 with zero-point terms was off by 0.18 eV on average (8%), and missed our mark on the changes between like reactions (0.28 eV off, or about 100% of their mean size). On those molecules ωB97M-V (7%) and CCSD(T) (5%) met our marks. The highest step of one atom's removal didn't predict the measured activation energies of eight whole etches of Si and SiO₂, and missed our mark. Three of those, all by halogens or their atoms, had a stage for which no path to a stable product was found, and the other five were off by 0.8 eV on average (about 80%). These checks, and any counts of repeated searches, are from calculations in our DFT code, another code. The quickest 26 of 28 steps that were searched afresh in both codes had the same sort of outcome, though in one a search found only a part of the path. Their r²SCAN+rVV10 barriers and other energies differed by a mean 0.018 eV (under 2%), and by at most 0.05 eV but for two reaction energies (0.13 and 0.28 eV), whose searches probably found different products. The other 2 weren't compared.", "In a random 44 steps with a whole barrier, a harder search from another seed moved that by a mean 0.04 eV (3%), and lowered no highest saddle by over 0.05 eV, but in two it found only a barrier 0.3 or 0.5 eV (5 or 48%) higher. Of eight with a partial or stray path, it lowered one by 1.05 eV (75% of those barriers' mean). Of 11 with no barrier, it gave a saddle in one. ", "Energies are electronic ones, extrapolated to no smearing, with no zero-point, thermal or entropy terms and no spin–orbit coupling. They hold for this slab and coverage, and the slab's size wasn't varied for this case."], "reacting_bonds": {"mechanism_searched": "The reacting Ge atom gains OH, and the Ge atom from which it parts gains H.", "site_and_mechanism": "directly", "bonds_to_form": ["Ge72–O79", "Ge46–H80"], "bonds_to_break": ["O79–H80", "Ge72–Ge46"]}, "outcome": "One saddle was found on the path.", "values": [{"quantity": "barrier", "definition": "The energy of the saddle less that of the adsorbed complex. The path itself starts 0.12 eV above the latter, and no barrier between those two was calculated.", "eV": {"r²SCAN+rVV10": 1.78, "HSE06-D3(BJ)": 1.86, "rev-vdW-DF2": 1.73, "RPBE": 1.68, "ωB97M-V on a cluster": 1.96}, "agreement": "The slab's 3 methods with dispersion span 0.13 eV, or 7% of r²SCAN+rVV10's value.", "zero_point_term_to_add_eV": {"r²SCAN+rVV10": -0.06}}, {"quantity": "saddle's energy from the gas", "definition": "The energy of the saddle less that of the reactants apart. It's negative where the saddle lies below the gas's level.", "eV": {"r²SCAN+rVV10": 1.25, "HSE06-D3(BJ)": 1.38, "rev-vdW-DF2": 1.25, "RPBE": 1.48, "ωB97M-V on a cluster": 1.49}, "agreement": "The slab's 3 methods with dispersion agree on the sign, and span 0.13 eV, or 10% of r²SCAN+rVV10's value. RPBE, without dispersion, has the same sign as r²SCAN+rVV10.", "zero_point_term_to_add_eV": {"r²SCAN+rVV10": 0.05}}, {"quantity": "reverse barrier", "definition": "The energy of the saddle less that of the path's end.", "eV": {"r²SCAN+rVV10": 1.15, "HSE06-D3(BJ)": 1.16, "rev-vdW-DF2": 1.02, "RPBE": 1.19, "ωB97M-V on a cluster": 1.37}, "agreement": "The slab's 3 methods with dispersion span 0.14 eV, or 12% of r²SCAN+rVV10's value.", "zero_point_term_to_add_eV": {"r²SCAN+rVV10": 0.06}}, {"quantity": "adsorption energy", "definition": "The energy of the adsorbed complex less that of the reactants apart. It's negative where the gas binds, before it reacts. Only places near the reacting sites were searched.", "eV": {"r²SCAN+rVV10": -0.53, "HSE06-D3(BJ)": -0.48, "rev-vdW-DF2": -0.49, "RPBE": -0.2, "ωB97M-V on a cluster": -0.47}, "agreement": "The slab's 3 methods with dispersion agree on the sign, and span 0.05 eV, or 9% of r²SCAN+rVV10's value. RPBE, without dispersion, has the same sign as r²SCAN+rVV10.", "zero_point_term_to_add_eV": {"r²SCAN+rVV10": 0.11}}, {"quantity": "reaction energy", "definition": "The energy of the products apart less that of the reactants apart. It's negative where the step releases energy. The surface after was relaxed from this path's end, and may not be in its lowest form.", "eV": {"r²SCAN+rVV10": 0.38, "HSE06-D3(BJ)": 0.56, "rev-vdW-DF2": 0.48, "RPBE": 0.09, "ωB97M-V on a cluster": 0.43}, "agreement": "The slab's 3 methods with dispersion agree on the sign, and span 0.18 eV, or 47% of r²SCAN+rVV10's value. RPBE, without dispersion, has the same sign as r²SCAN+rVV10.", "zero_point_term_to_add_eV": {"r²SCAN+rVV10": -0.02}}, {"quantity": "reaction energy before anything leaves", "definition": "The energy of the path's end less that of the reactants apart.", "eV": {"r²SCAN+rVV10": 0.1, "HSE06-D3(BJ)": 0.22, "rev-vdW-DF2": 0.23, "RPBE": 0.29, "ωB97M-V on a cluster": 0.12}, "agreement": "The slab's 3 methods with dispersion agree on the sign, and span 0.13 eV. RPBE, without dispersion, has the same sign as r²SCAN+rVV10.", "zero_point_term_to_add_eV": {"r²SCAN+rVV10": -0.01}}, {"quantity": "desorption energy of what leaves", "definition": "The energy of the products apart less that of the path's end. It includes the surface's relaxation afterwards, and no barrier to it was searched for.", "eV": {"r²SCAN+rVV10": 0.29, "HSE06-D3(BJ)": 0.33, "rev-vdW-DF2": 0.25, "RPBE": -0.2, "ωB97M-V on a cluster": 0.31}, "agreement": "The slab's 3 methods with dispersion agree on the sign, and span 0.08 eV, or 28% of r²SCAN+rVV10's value. RPBE, without dispersion, has the opposite sign to r²SCAN+rVV10.", "zero_point_term_to_add_eV": {"r²SCAN+rVV10": -0.01}}], "rate_constants": {"about": "log₁₀ of rates in s⁻¹ over one saddle at one site, by harmonic transition-state theory. Each takes its method's energies, and r²SCAN+rVV10's quantum vibrations of the atoms that the zero-point terms cover, with those under 50 cm⁻¹ raised to that. The spread is that of the methods with dispersion. It isn't the whole error, since tunnelling, other paths, anharmonic motion and the other atoms' entropy are left out. None is given where a barrier is too low for the theory, or from a molecule that the method binds by under 3kT. They haven't been checked against measurements, and aren't rates of growth or etching.", "tables": [{"of": "From the gas over the saddle. It's for a free site and an ideal gas at 1 Torr, and holds while adsorbed molecules mostly desorb again. None is given where they would mostly fill the site.", "rates": [{"celsius": 25, "log10_per_second": {"r²SCAN+rVV10": -19.6, "HSE06-D3(BJ)": -21.8, "rev-vdW-DF2": -19.6, "RPBE": -23.6, "ωB97M-V on a cluster": -23.6}, "spread_in_decades": 4.0}, {"celsius": 250, "log10_per_second": {"r²SCAN+rVV10": -10.4, "HSE06-D3(BJ)": -11.7, "rev-vdW-DF2": -10.4, "RPBE": -12.6, "ωB97M-V on a cluster": -12.7}, "spread_in_decades": 2.3}, {"celsius": 600, "log10_per_second": {"r²SCAN+rVV10": -5.4, "HSE06-D3(BJ)": -6.2, "rev-vdW-DF2": -5.4, "RPBE": -6.7, "ωB97M-V on a cluster": -6.8}, "spread_in_decades": 1.4}]}, {"of": "From the adsorbed complex over the saddle. The molecule can desorb instead, so this doesn't rank gases by how readily they react.", "rates": [{"celsius": 25, "log10_per_second": {"r²SCAN+rVV10": -16.8, "HSE06-D3(BJ)": -18.3, "rev-vdW-DF2": -16.1, "RPBE": -15.2, "ωB97M-V on a cluster": -19.9}, "spread_in_decades": 3.8}, {"celsius": 250, "log10_per_second": {"r²SCAN+rVV10": -4.4, "HSE06-D3(BJ)": -5.2, "rev-vdW-DF2": -3.9, "RPBE": null, "ωB97M-V on a cluster": -6.1}, "spread_in_decades": 2.2}, {"celsius": 600, "log10_per_second": {"r²SCAN+rVV10": 2.2, "HSE06-D3(BJ)": 1.8, "rev-vdW-DF2": 2.5, "RPBE": null, "ωB97M-V on a cluster": 1.2}, "spread_in_decades": 1.3}]}, {"of": "Backwards from the path's end over the saddle. The molecule can desorb instead, so this doesn't rank gases by how readily they react.", "rates": [{"celsius": 25, "log10_per_second": {"r²SCAN+rVV10": -8.6, "HSE06-D3(BJ)": -8.7, "rev-vdW-DF2": -6.3, "RPBE": null, "ωB97M-V on a cluster": -12.3}, "spread_in_decades": 6.0}, {"celsius": 250, "log10_per_second": {"r²SCAN+rVV10": 0.1, "HSE06-D3(BJ)": 0.1, "rev-vdW-DF2": 1.4, "RPBE": null, "ωB97M-V on a cluster": -2.0}, "spread_in_decades": 3.4}, {"celsius": 600, "log10_per_second": {"r²SCAN+rVV10": 4.7, "HSE06-D3(BJ)": 4.7, "rev-vdW-DF2": 5.5, "RPBE": null, "ωB97M-V on a cluster": 3.5}, "spread_in_decades": 2.0}]}]}, "notes": ["Where two minima follow each other on the path, the saddle between them wasn't located. They can differ in conformation or in bonding.", "A separate search over sites and conformers found no product of this equation alone that lies more than 0.05 eV below this path's."], "states": {"about": "All of these are r²SCAN+rVV10's, unless a key names another method. An atom's number is its place in the cell, and a bonded neighbour is any atom within about 1.3 times the sum of the covalent radii, which at a saddle can be a mere contact. Energies count from the surface before the step, with any arriving gas far away. An imaginary wavenumber is from DFT's curvature along a direction that the optimiser's model gave, so its size is roughly a lower limit. Stiff vibrations are the harmonic ones above 1300 cm⁻¹, of the atoms around the reacting bonds alone. A slab's gap and edges are those of the whole thin slab at its k-points, surface states and underside included, so they aren't the material's own. Those points omit Γ, so they can overstate even the slab's gap, and serve only to compare states. Where a molecule has no bound empty level, its LUMO is a state of its box. The dipole is the whole cell's, and is positive where its positive end is on top. Bader's charges are left out where their basins were doubtful, and on a slab with covalent bonds between like atoms, where their signs can mislead. Hirshfeld's are on another scale, and are usually several times smaller. ", "in_order": [{"state": "the surface before the step", "is": "a minimum", "lengths_Å": {"Ge72–Ge46": 2.41}, "stiff_vibrations_per_cm": [3760, 3781, 3788], "bonded_neighbours_Å": {"Ge46": "Ge72 2.41, Ge37 2.44, Ge39 2.44, Ge40 2.44", "Ge72": "O75 1.78, O73 1.78, O77 1.78, Ge46 2.41"}, "hirshfeld_charges_e": {"Ge46": 0.0, "Ge72": 0.45}, "gap_eV": {"r²SCAN+rVV10": 1.49, "HSE06-D3(BJ)": 1.82}, "band_edges_from_the_vacuum_eV": {"r²SCAN+rVV10": {"highest_filled": -4.81, "lowest_empty": -3.32}, "HSE06-D3(BJ)": {"highest_filled": -5.0, "lowest_empty": -3.18}}, "dipole_e_Å": -0.08}, {"state": "the arriving gas", "is": "a molecule of H₂O", "lengths_Å": {"O79–H80": 0.96}, "stiff_vibrations_per_cm": [1629, 3778, 3882], "bonded_neighbours_Å": {"O79": "H80 0.96, H81 0.96", "H80": "O79 0.96"}, "hirshfeld_charges_e": {"O79": -0.31, "H80": 0.15}, "homo_lumo_gap_eV": {"r²SCAN+rVV10": 7.19, "HSE06-D3(BJ)": 7.95}}, {"state": "the adsorbed complex", "is": "a minimum off the path, the lowest that was found with the gas whole, which may lie at another site", "energy_eV": -0.53, "lengths_Å": {"O79–H80": 0.96, "H81–O73": 1.86, "O79–H78": 1.89}, "stiff_vibrations_per_cm": [1634, 3485, 3540, 3738, 3778, 3834], "bonded_neighbours_Å": {"O73": "H74 0.97, Ge72 1.81", "H78": "O77 0.98", "O79": "H80 0.96, H81 0.98", "H80": "O79 0.96", "H81": "O79 0.98"}, "hirshfeld_charges_e": {"O73": -0.29, "H78": 0.1, "O79": -0.26, "H80": 0.17, "H81": 0.11}, "gap_eV": {"r²SCAN+rVV10": 1.49, "HSE06-D3(BJ)": 1.82}, "dipole_e_Å": 0.08}, {"state": "the path's start", "is": "a minimum", "energy_eV": -0.4, "lengths_Å": {"Ge72–O79": 3.04, "Ge46–H80": 3.88, "O79–H80": 0.97, "Ge72–Ge46": 2.42}}, {"state": "intermediate 1", "is": "a minimum", "energy_eV": -0.48, "lengths_Å": {"Ge72–O79": 3.37, "Ge46–H80": 4.97, "O79–H80": 0.96, "Ge72–Ge46": 2.42}}, {"state": "the saddle", "is": "a saddle", "energy_eV": 1.25, "lengths_Å": {"Ge72–O79": 1.94, "Ge46–H80": 2.15, "O79–H80": 1.04, "Ge72–Ge46": 3.39}, "angles_deg": {"H80–O79–Ge72": 98, "Ge46–Ge72–O79": 65, "O79–H80–Ge46": 154, "Ge72–Ge46–H80": 43}, "stiff_vibrations_per_cm": [1445, 2470, 3645, 3675, 3685, 3797], "bonded_neighbours_Å": {"Ge46": "Ge39 2.46, Ge37 2.46, Ge40 2.47", "Ge72": "O73 1.73, O75 1.74, O77 1.75, O79 1.94", "O79": "H81 0.97, H80 1.04, Ge72 1.94", "H80": "O79 1.04"}, "hirshfeld_charges_e": {"Ge46": -0.1, "Ge72": 0.63, "O79": -0.14, "H80": 0.09}, "gap_eV": {"r²SCAN+rVV10": 1.45, "HSE06-D3(BJ)": 1.79}, "dipole_e_Å": 0.27}, {"state": "the path's end", "is": "a minimum", "energy_eV": 0.1, "lengths_Å": {"Ge72–O79": 1.76, "Ge46–H80": 1.54, "O79–H80": 2.73, "Ge72–Ge46": 4.3}, "stiff_vibrations_per_cm": [2057, 3752, 3763, 3798, 3803], "bonded_neighbours_Å": {"Ge46": "H80 1.54, Ge40 2.43, Ge39 2.44, Ge37 2.44", "Ge72": "O77 1.76, O75 1.76, O73 1.76, O79 1.76", "O79": "H81 0.96, Ge72 1.76", "H80": "Ge46 1.54"}, "hirshfeld_charges_e": {"Ge46": 0.05, "Ge72": 0.62, "O79": -0.31, "H80": -0.06}, "gap_eV": {"r²SCAN+rVV10": 1.49, "HSE06-D3(BJ)": 1.82}, "dipole_e_Å": -0.01}, {"state": "the surface after the step", "is": "a minimum", "lengths_Å": {"Ge46–H80": 1.54}, "stiff_vibrations_per_cm": [2037], "bonded_neighbours_Å": {"Ge46": "H80 1.54, Ge39 2.44, Ge40 2.44, Ge37 2.44", "H80": "Ge46 1.54"}, "hirshfeld_charges_e": {"Ge46": 0.05, "H80": -0.06}, "gap_eV": {"r²SCAN+rVV10": 1.49, "HSE06-D3(BJ)": 1.82}, "band_edges_from_the_vacuum_eV": {"r²SCAN+rVV10": {"highest_filled": -4.69, "lowest_empty": -3.2}, "HSE06-D3(BJ)": {"highest_filled": -4.87, "lowest_empty": -3.06}}, "dipole_e_Å": 0.0}, {"state": "the leaving gas", "is": "a molecule of GeH₄O₄", "lengths_Å": {"Ge72–O79": 1.76}, "stiff_vibrations_per_cm": [3799, 3800, 3806, 3809], "bonded_neighbours_Å": {"Ge72": "O73 1.76, O75 1.76, O79 1.76, O77 1.76", "O79": "H81 0.96, Ge72 1.76"}, "hirshfeld_charges_e": {"Ge72": 0.63, "O79": -0.32}, "homo_lumo_gap_eV": {"r²SCAN+rVV10": 6.62, "HSE06-D3(BJ)": 7.59}}]}, "structures": {"about": "Positions in Å of the reacting groups and the atoms that hold them, with the vacuum along +z. The minima and saddles are r²SCAN+rVV10's. The slab is periodic in its plane, so two bonded atoms may be printed a cell apart.", "the path's start": "Ge37 1.99 8.09 14.02; Ge39 4.00 4.58 14.09; Ge40 6.02 8.08 14.10; Ge46 3.99 6.91 14.80; Ge72 3.72 7.03 17.21; O73 3.66 5.36 17.89; H74 3.17 5.37 18.72; O75 5.02 7.90 18.06; H76 4.65 8.65 18.55; O77 2.30 7.88 17.86; H78 1.49 7.70 17.37; O79 6.39 5.57 17.32; H80 6.42 6.42 17.79; H81 5.62 5.12 17.71", "the saddle": "Ge37 2.06 8.05 14.08; Ge39 4.00 4.68 14.07; Ge40 5.93 8.04 14.04; Ge46 4.00 6.91 15.09; Ge72 3.59 6.95 18.46; O73 3.18 5.28 18.20; H74 3.07 5.08 17.26; O75 3.94 7.09 20.16; H76 3.43 7.81 20.56; O77 2.62 8.36 18.10; H78 2.40 8.44 17.16; O79 5.43 7.17 17.86; H80 5.24 7.16 16.84; H81 5.84 8.01 18.11", "the path's end": "Ge37 2.00 8.08 14.07; Ge39 4.01 4.62 14.07; Ge40 6.01 8.08 14.04; Ge46 4.01 6.93 14.83; Ge72 2.58 6.71 18.88; O73 1.83 5.66 17.69; H74 2.24 4.79 17.67; O75 1.93 6.60 20.51; H76 1.22 7.23 20.64; O77 2.28 8.37 18.38; H78 2.40 8.49 17.43; O79 4.26 6.20 18.99; H80 4.07 6.96 16.37; H81 4.62 6.36 19.87"}, "run_times": ["relaxations with the learned potential PET-MAD and D3(BJ) (78 atoms): 126 s on 8 vCPUs (AMD EPYC).", "search for the step's paths with the learned potential PET-MAD and D3(BJ) (81 atoms): 4,096 s on 16 vCPUs (AMD EPYC).", "starts for a second search with the learned potential PET-MAD and D3(BJ) (81 atoms): 318 s on 8 vCPUs (AMD EPYC).", "searches for saddles and their ends with a learned potential, and not DFT (81 atoms): 168 s on one shared H100.", "single points on a second search's paths with the learned potential PET-MAD and D3(BJ) (81 atoms): 210 s on 4 vCPUs (AMD EPYC).", "search for the lowest product with the learned potential PET-MAD and D3(BJ) (81 atoms): 161 s on 16 vCPUs (AMD EPYC).", "first guesses at the step's saddles with the learned potential PET-MAD and D3(BJ) (81 atoms): 442 s on 16 vCPUs (AMD EPYC).", "relaxations with a learned potential, and not DFT (72 atoms): 15 s on one shared H100.", "checks of the proposed structures with the learned potential PET-MAD and D3(BJ) (81 atoms): 75 s on 8 vCPUs (Intel Xeon).", "single points of a molecule or a capped cluster in HSE06-D3(BJ), ωB97M-V, r²SCAN+rVV10, in a triple-zeta basis, in PySCF, 4 runs (20 to 23 atoms): 112 to 589 s each on 16 vCPUs (AMD EPYC).", "single points of a molecule or a capped cluster in HSE06-D3(BJ), ωB97M-V, r²SCAN+rVV10, in a triple-zeta basis, in PySCF, 3 runs (3 to 14 atoms): 12 to 58 s each on 8 vCPUs (AMD EPYC)."]}